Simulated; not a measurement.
{"formula": "NpB2C", "space_group": "R-3m", "property": "vacancy", "of": {"defect": "B vacancy", "charge": 0}, "method": {"name": "r²SCAN supercell, relaxed in a fixed cell", "program": "dft", "known_error": "In 25 pure metals the vacancy's energy was 0.3 eV from the measured one on average and up to 1.1 eV off; no alloy or metallic compound was checked, and of magnetic compounds only two oxides, whose O vacancies were 0.3 and 0.9 eV too high."}, "notes": ["The values leave out spin–orbit coupling.", "The remaining notes are on the crystal's structure and ground state.", "A partly filled 5f shell has several states in r²SCAN, and a calculation can end in one that is up to 0.1 eV per atom above the lowest, with another gap and another ranking of the magnetic orders. In our tests, r²SCAN's volumes for metals with moments on uranium, plutonium or americium ran from 6% too small to 15% too large.", "The ground state's moments on neptunium are the spins alone, without the orbital moments that spin–orbit coupling brings. The real moments on neptunium, and their order, may be quite different, and in many such metals they vanish.", "DFT can miss strong correlation in the 5f bands of neptunium, so the real states at the Fermi level may be quite different.", "r²SCAN can give a metal moments that are too large, or that the real one lacks, and can choose the wrong order."], "caution": "The crystal's structure or ground state is in some doubt; see the notes after the results.", "values": {"formation_energy_with_its_atom_put_in_its_element_eV": null, "element_as": null, "change_of_net_moment_muB": null}, "structure": {"cell": {"a": 6.566, "c": 10.968}, "sites": [["Np", "3a", 0, 0, 0], ["Np", "6c", 0, 0, 0.3133], ["B", "18g", 0.2739, 0, 0.5], ["C", "9d", 0.5, 0, 0.5]], "relaxed_in": "r²SCAN", "starting_structure": "a calculated one from the Materials Project"}, "ground_state": {"method": "r²SCAN", "program": "dft", "energy_above_hull_meV_per_atom": 0, "magnetic_order": "antiferromagnetic"}, "notes_on_the_results": {"notes": ["Its energy isn't settled. Its run on the final, finer k-points didn't finish, which leaves only its energy on the relaxation's. The crystal itself has a lower form, into which the defect lets it relax. With the atom put back, the supercell of 96 atoms relaxes to 5 meV per atom under the crystal, or 0.50 eV in all. There C has moved furthest, by 0.05 Å, and to within 0.1 Å the space group is R-3m. In a metal, so small a gain may come from the sampling of k-points. In a supercell of 96 atoms that repeats every 10.7 Å, the calculation gave 2.76 eV for the vacancy on B, against α-rhombohedral B (space group R-3m). The vacancy is set against the supercell relaxed without it, which lies 0.50 eV under the undistorted crystal. The cell's net moment changed by 1.12 μB. A lone vacancy's energy in this crystal may be very different, so nothing here counts as a value. A learned potential (PET-OMat) gave DFT its first guess.", "The remaining notes are on the crystal's structure and ground state.", "In its magnetic order, a distortion shifts atoms by up to 0.02 Å, which is averaged out in the structure that is given."]}, "run_times": {"this_property": ["The learned potential PET-OMat, relaxations of a supercell with a vacancy (95 atoms, 2 defect positions): 91 s on 16 vCPUs (AMD EPYC).", "r²SCAN relaxation in a fixed cell, with its SCF unconverged, 5 runs (18 k-points, spin-polarised): from 14 min to 33 min (both of those: 95 atoms) on 16 vCPUs, summing to 1.8 h.", "r²SCAN relaxation in a fixed cell, 5 runs (18 k-points, spin-polarised): from 2.2 h (95 atoms, 8 steps) to 4.2 h (95 atoms, 9 steps) on 32 vCPUs, summing to 16 h.", "r²SCAN single point, 2 runs (24 atoms, spin-polarised): 61 s (72 k-points) and 3.4 min (576 k-points) on 16 vCPUs.", "r²SCAN single point, 3 runs (18 k-points, spin-polarised): from 25 min to 67 min (both of those: 95 atoms) on 32 vCPUs, summing to 2.4 h.", "r²SCAN single point, with its SCF unconverged, 3 runs (18 k-points, spin-polarised): from 9.3 min (95 atoms) to 24 min (96 atoms) on 16 vCPUs (AMD EPYC), summing to 48 min.", "r²SCAN single point, with its SCF unconverged, 4 runs (95 atoms, 144 k-points, spin-polarised): 65 min to 4.7 h each on 32 vCPUs, summing to 12 h.", "r²SCAN single point, out of memory, 2 runs (95 atoms, 144 k-points, spin-polarised): 4 to 5 s each on 32 vCPUs (Intel Xeon).", "Together these used 1016 vCPU-hours.", "Its runs, timed or not, include those on the perfect crystal, but not any shared ones behind its element's energy."]}}